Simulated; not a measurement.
{"formula": "SrGeF6", "space_group": "R-3", "property": "spin–orbit splittings at the band edges", "method": {"name": "r²SCAN with spin–orbit coupling", "program": "dft", "known_error": "In our tests on 11 semiconductors with no atom heavier than tellurium, r²SCAN's split-off energies were typically 5% under the measured ones (in Carrier and Wei, arXiv:cond-mat/0403409), while its gaps are usually too narrow, and its spin splittings have had only one test against measurement (Sakano et al., arXiv:1205.3005)."}, "notes": ["The bands, and so the gap, were made self-consistent with spin–orbit coupling, with no atom moved.", "The crystal has an inversion, which with time reversal keeps every level twofold, so no band's spins are split.", "Coordinates of k are in the reciprocal axes of the conventional cell.", "The remaining notes are on the crystal's structure and ground state.", "The gap of a halide in r²SCAN is typically 25 to 35% too narrow, by our tests."], "structure": {"cell": {"a": 5.307, "c": 14.743}, "sites": [["Sr", "3a", 0, 0, 0], ["Ge", "3b", 0, 0, 0.5], ["F", "18f", -0.0139, 0.2689, 0.571]], "relaxed_in": "r²SCAN", "starting_structure": "a calculated one, made by putting other elements into a structure from the Materials Project or the Crystallography Open Database and relaxing it with the learned potential PET-OMat"}, "values": {"r²SCAN_gap_without_the_coupling_eV": 7.3, "r²SCAN_gap_with_the_coupling_eV": 7.3, "valence_top_at": "zone-boundary point k = (0.5, 0, 0.5)", "conduction_bottom_at": "Γ", "valence_spin_splitting_meV": 0, "valence_spin_splitting_coefficient_α_eV_Å": 0, "conduction_spin_splitting_meV": 0, "conduction_spin_splitting_coefficient_α_eV_Å": 0}, "ground_state": {"method": "r²SCAN", "program": "dft", "energy_above_hull_meV_per_atom": 23, "magnetic_order": "none"}, "notes_on_the_results": {"notes": ["Without the coupling, the valence edge at the zone-boundary point k = (0.5, 0, 0.5) has three levels within 153 meV. With it, the second pair of levels there lies 88 meV lower than the first, and the third 158 meV lower. The closest fit to one threefold level has a split-off energy of 32 meV. That doesn't count as a value, since unrelated levels can fit so small an energy by chance.", "Without the coupling, the conduction edge isn't a threefold level that lies clear of the other bands, so it gets no split-off energy.", "The remaining notes are on the crystal's structure and ground state.", "The crystal lies 23 meV per atom above another structure of this formula, one built by analogy with a form of BaGeF₆, in space group R-3m."]}, "run_times": {"this_property": ["r²SCAN+SOC single point with band energies (8 atoms, 98 k-points, with a search for the band edges over many further k-points): 7 s on 16 vCPUs (AMD EPYC)."]}}